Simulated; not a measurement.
{"formula": "TmRh3B", "space_group": "Pm-3m", "property": "Raman spectrum", "method": {"name": "harmonic modes at Γ, from force constants by displacements in r²SCAN", "program": "Our DFT code, with our own scripts for the modes and their symmetries", "known_error": "In our tests on 8 metals, half of 23 measured Raman lines were met within 2.1%, but three were 13 to 15% off."}, "notes": ["Scattering by magnons is left out.", "The k-points can move a metal's low modes far: in our tests a denser mesh raised one by half in one metal, and made a large imaginary one real in another.", "Our tests of these vibrations against measurement had no crystal with a partly filled 4f shell in the core.", "The remaining notes are on the crystal's structure and ground state.", "Tm is calculated as trivalent, with its 4f electrons held in the core, so their moment and levels are left out. Its PAW file is pslibrary's, regenerated with an added f projector that was set by agreement with VASP."], "caution": "The crystal's structure or ground state is in some doubt; see the notes after the results.", "values": {"lines_allowed_by_symmetry": 0, "strongest_line_cm-1": null, "strongest_line_percent_of_area": null, "strongest_line_efficiency_1e-9_per_cm_per_sr": 0, "total_efficiency_1e-9_per_cm_per_sr": 0, "lines": [], "optical_modes_by_where_symmetry_allows_them": {"infrared": "3T1u", "neither Raman nor infrared": "T2u"}}, "structure": {"cell": {"a": 4.145}, "sites": [["Tm", "1a", 0, 0, 0], ["Rh", "3c", 0, 0.5, 0.5], ["B", "1b", 0.5, 0.5, 0.5]], "relaxed_in": "r²SCAN", "starting_structure": "a measured one from the Crystallography Open Database"}, "ground_state": {"method": "r²SCAN", "program": "our DFT code", "energy_above_hull_meV_per_atom": 0, "magnetic_order_without_4f_moments": "ferromagnetic", "kind_of_order_is_decided_in_this_method": false}, "notes_on_the_results": {"notes": ["There is no first-order Raman line. Weaker scattering by pairs of phonons isn't calculated.", "A separate calculation of its harmonic spectrum, by frozen waves, found no imaginary mode at its own wavevectors.", "The remaining notes are on the crystal's structure and ground state.", "The magnetic order is undecided, since the lowest states are too close to rank with confidence. DFT often gives a metal weak moments, outside its 4f shells, that the real one lacks, so this one's may not be real. In the real crystal, ordered 4f spins can induce such weak moments, and set their order."]}, "run_times": {"this_property": ["Our DFT code, r²SCAN finite-difference Γ-point phonons with their ground state (5 atoms, 1,372 k-points, spin-polarised): 41 s on 16 vCPUs (AMD EPYC)."]}}